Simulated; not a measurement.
{"formula": "Fe2CoAl", "space_group": "P4mm", "property": "altermagnetism and spin splitting", "method": {"name": "r²SCAN", "program": "dft", "known_error": "Its classing of a given order agreed with a second analysis for all 137 antiferromagnets in our tests, so it is as sure as the calculated order and structure."}, "notes": ["The remaining notes are on the crystal's structure and ground state.", "r²SCAN puts the magnetic metals Cr, Fe and Co too low in energy beside many of their compounds, so one that has been made can seem unstable, most of all where that element is among its competing phases.", "r²SCAN can give a metal moments that are too large, or that the real one lacks, and can choose the wrong order."], "caution": "The crystal's structure or ground state is in some doubt; see the notes after the results.", "values": {"is_altermagnet": false, "largest_spin_moment_within_a_sphere_μB": 2.93}, "structure": {"cell": {"a": 2.9, "c": 5.615}, "sites": [["Fe", "1a", 0, 0, 0], ["Fe", "1b", 0.5, 0.5, 0.2456], ["Co", "1a", 0, 0, 0.4828], ["Al", "1b", 0.5, 0.5, 0.7376]], "relaxed_in": "r²SCAN", "starting_structure": "a calculated one from the Alexandria database"}, "ground_state": {"method": "r²SCAN", "program": "dft", "energy_above_hull_meV_per_atom": 83, "magnetic_order": "antiferromagnetic"}, "notes_on_the_results": {"notes": ["In the calculated order, spins are parallel out to 2.71 Å, and opposed in all of the Co–Fe1 pairs at 2.90 Å and in none at 3.97 Å. An element's sites are numbered as they come in the structure. The real crystal's pattern can be another.", "It isn't an altermagnet, since a translation takes one spin's atoms to the other's, which makes the two spins' bands the same at every k-point. None of the orders that were searched is one.", "The remaining notes are on the crystal's structure and ground state.", "Another structure of this formula, one from OQMD in space group F-43m, lies 13 meV per atom below the crystal."]}}